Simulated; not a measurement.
{"formula": "Y2Pt4CuSi3", "space_group": "P-4m2", "property": "Bader charges", "method": {"name": "r²SCAN, with Bader's analysis of the density", "program": "our DFT code", "known_error": "In our tests on over 100 crystals, our DFT code's and VASP's mean charges of an element differed by 0.01 e in the median, and by about 0.3 e at most, in perchlorates, where our DFT code's match a calculation with all the electrons."}, "notes": ["Sites are numbered by element in the order of the structure's list, and are given only where an element's atoms differ by 0.05 e or more.", "A Bader charge is not an oxidation state: in a salt it's usually smaller, and in an alloy it also counts how the atoms share the space.", "Our own script averages the atoms' charges, and gives any maximum of the density on a bond between two like atoms of a non-metal or metalloid to those atoms.", "Electrons between the atoms, as in an electride, count as an atom's unless the density has a maximum there.", "The values leave out spin–orbit coupling."], "structure": {"cell": {"a": 4.175, "c": 9.857}, "sites": [["Y", "2g", 0, 0.5, 0.2587], ["Pt", "1a", 0, 0, 0], ["Pt", "1b", 0.5, 0.5, 0], ["Pt", "2g", 0, 0.5, 0.6324], ["Cu", "1c", 0.5, 0.5, 0.5], ["Si", "1d", 0, 0, 0.5], ["Si", "2g", 0, 0.5, 0.8678]], "relaxed_in": "r²SCAN", "starting_structure": "a calculated one from the Alexandria database"}, "values": {"mean_charges_e": {"Y": 1.85, "Pt": -1.65, "Cu": 0.11, "Si": 0.93}, "charges_of_unlike_sites_e": {"Pt1": -1.35, "Pt2": -1.38, "Pt3": -1.93, "Si1": 0.6, "Si2": 1.1}, "mean_basin_volumes_Å3": {"Y": 14.8, "Pt": 23.7, "Cu": 12.3, "Si": 11.7}}, "ground_state": {"method": "r²SCAN", "program": "our DFT code", "energy_above_hull_meV_per_atom": 8, "magnetic_order": "none"}, "run_times": {"this_property": ["Our DFT code, r²SCAN single point with Bader charges (10 atoms, 576 k-points): 55 s on 4 vCPUs (AMD EPYC)."]}}